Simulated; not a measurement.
{"formula": "Ba6In2OF", "space_group": "Fm-3m", "property": "optical response and colour of a metal", "method": {"name": "r²SCAN+rVV10", "program": "dft", "known_error": "In our tests on 21 metals, its reflectance near 633 nm missed the measured one by 4 percentage points in the median, but by 19 to 28 in copper, TiN and AuAl₂, and in an earlier test by 38 in VN."}, "notes": ["The spectrum is that of independent particles, without local fields or spin–orbit coupling. The free electrons' damping isn't calculated, but taken as 0.1 eV. The transitions between bands are smeared by 0.1 eV, and their lifetimes, which would smooth peaks and dips, are left out.", "A reflectance is a flat surface's at normal incidence, and the colour is that of its mirror reflection in daylight. They and ε are means over polarisations. The film is free-standing and has that mean ε, and the sunlight is AM1.5G. The sphere is far smaller than the wavelength, and a value for a range is a mean over photon energy. The dip is the lowest clear local minimum from 390 to 750 nm, and its place is only rough.", "The lowest plasmon is taken as the first energy at which ε₁ rises through zero with an ε₂ under 2, or under 5 if that zero is sharp. The strongest peak of energy loss can lie far higher."], "values": {"unscreened_plasma_energy_of_free_electrons_eV": 2.29, "lowest_plasmon_eV": 6.65, "interband_onset_eV": null, "reflectance_percent": {"450 nm": 34, "550 nm": 43, "633 nm": 45, "650 nm": 46}, "permittivity_at_633_nm": {"ε1": -0.78, "ε2": 11}, "dip_in_reflectance": {"wavelength_nm": 440, "reflectance_percent": 33}, "interband_ε2": {"0.5 eV": 28, "0.75 eV": 16, "1 eV": 15, "1.25 eV": 17, "1.5 eV": 15, "2 eV": 11, "3 eV": 6.3, "5 eV": 2.9}, "plasmonic_quality_−ε1/ε2_at_633_nm": 0.07, "colour_CIELAB": {"L*": 72, "a*": -1, "b*": 8, "C*": 8}, "sunlight_absorbed_by_an_opaque_piece_percent": 54, "daylight_through_a_10_nm_film_percent": 42, "absorption_of_a_small_sphere_in_water_um2_per_um3": {"400 to 700 nm": 29, "700 to 1350 nm": 8.6}, "mean_interband_ε2_from_800_to_2500_nm": 17}, "structure": {"cell": {"a": 10.995}, "sites": [["Ba", "24e", 0.2439, 0, 0], ["In", "8c", 0.25, 0.25, 0.25], ["O", "4a", 0, 0, 0], ["F", "4b", 0.5, 0.5, 0.5]], "relaxed_in": "r²SCAN+rVV10", "starting_structure": "a calculated one from the Alexandria database"}, "ground_state": {"method": "r²SCAN+rVV10", "program": "dft", "energy_above_hull_meV_per_atom": 10, "magnetic_order": "none"}, "notes_on_the_results": {"notes": ["The mean ε₁ first rises through zero at 0.85 eV, but with an ε₂ of 15 that is too damped to count as a plasmon. The lowest zero that is sharp, or has little loss, is the plasmon at 6.65 eV.", "Up to 8 eV, the mean ε₂ of the transitions between bands has a local peak of 7.9 at 4.3 eV. It is already over 1 at 0.3 eV, the lowest energy that is looked at, so no onset is given. A clear window, in which it stays under 1 just above the plasmon, is looked for only where the plasmon lies under 5 eV.", "Between 0.5 and 5 eV, a small sphere of it in water absorbs with its most prominent peak at 3.68 eV, where its cross-section for each volume is 56 μm² per μm³ and ε is −0.42 + 5.1i. By 5 eV that cross-section has risen further, to 148. The sphere's plasmon needs ε₁ near −3.5 and a small ε₂."]}, "run_times": {"this_property": ["r²SCAN+rVV10 single point with independent-particle optics (10 atoms, 6×6×6 k-mesh, 169 bands, k·p interpolation between the k-points): 45 s on 4 vCPUs (AMD EPYC)."]}}